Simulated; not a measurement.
{"formula": "Ba5Sb3O", "space_group": "I4/mcm", "property": "effective masses", "method": {"name": "r²SCAN+rVV10 without spin–orbit coupling or phonons, as the bare bands' conductivity masses, averaged over each edge's carriers at 300 K", "program": "The DFT code and BoltzTraP2 26.3.1", "known_error": "We have no test on magnets, whose masses depend strongly on the functional."}, "notes": ["A carrier's mass is the harmonic mean over directions.", "The distance to the next band is the least at one k-point, among the states within 0.1 eV of the edge.", "The masses are averaged over magnetic domains.", "Spin–orbit coupling on its heavy atoms can change the masses markedly.", "The moments are held in their order, which a real crystal may have lost at 300 K. Another order, even of nearly the same energy, can halve or double a heavy mass.", "The remaining notes are on the crystal's structure and ground state.", "r²SCAN+rVV10 can choose the wrong magnetic order, or give one to a crystal that really has none."], "caution": "The crystal's structure or ground state is in some doubt; see the notes after the results.", "values": {"electron_mass_mₑ": 1.8, "electron_masses_by_direction_mₑ": {"in the ab plane": 1.2, "along c": 33}, "electron_density_of_states_mass_mₑ": 4.9, "effective_density_of_conduction_states_at_300_K_per_cm3": 2.7e+20, "distance_to_the_next_conduction_band_of_its_spin_eV": 0.0, "hole_mass_mₑ": 1.2, "hole_masses_by_direction_mₑ": {"in the ab plane": 0.85, "along c": 17}, "hole_density_of_states_mass_mₑ": 2.6, "effective_density_of_valence_states_at_300_K_per_cm3": 1.1e+20, "distance_to_the_next_valence_band_of_its_spin_eV": 0.0}, "structure": {"cell": {"a": 9.148, "c": 15.835}, "sites": [["Ba", "4c", 0, 0, 0], ["Ba", "16l", 0.1528, 0.6528, 0.1529], ["Sb", "4a", 0, 0, 0.25], ["Sb", "8h", 0.3648, 0.8648, 0], ["O", "4b", 0, 0.5, 0.25]], "relaxed_in": "r²SCAN+rVV10", "starting_structure": "a calculated one from the Open Quantum Materials Database"}, "ground_state": {"method": "r²SCAN+rVV10", "program": "dft", "energy_above_hull_meV_per_atom": 15, "magnetic_order": "antiferromagnetic"}, "notes_on_the_results": {"notes": ["The magnetic cell is twice as large as the crystal's primitive cell. That folds the bands, so the next band can be the same one, brought from another wavevector.", "The remaining notes are on the crystal's structure and ground state.", "The ground state's band edges weren't searched for again with spin–orbit coupling, so its gap with that may be too wide.", "In r²SCAN+rVV10, a gap as narrow as this crystal's is often half the real one, or less."]}, "run_times": {"this_property": ["r²SCAN+rVV10 single point with band energies, 7 runs (36 atoms, 64 k-points, spin-polarised): from 46 s (bands at 1 k-point) to 8.1 min (bands at 320 k-points) on 16 vCPUs (AMD EPYC), summing to 28 min.", "BoltzTraP2, band interpolation and Boltzmann transport (36 atoms, 8 bands, 402 irreducible k-points): 7 s on 4 vCPUs (AMD EPYC).", "Together these used 7.6 vCPU-hours."]}}